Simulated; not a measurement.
{"formula": "BaAg6Bi2", "space_group": "P4/mmm", "property": "optical response and colour of a metal", "method": {"name": "r²SCAN+rVV10", "program": "dft", "known_error": "In our tests on 21 metals, its reflectance near 633 nm missed the measured one by 4 percentage points in the median, but by 19 to 28 in copper, TiN and AuAl₂, and in an earlier test by 38 in VN."}, "notes": ["The spectrum is that of independent particles, without local fields or spin–orbit coupling. The free electrons' damping isn't calculated, but taken as 0.1 eV. The transitions between bands are smeared by 0.1 eV, and their lifetimes, which would smooth peaks and dips, are left out.", "r²SCAN+rVV10 puts the filled d bands of Ag too high, so any transitions from them begin too low, in a true metal by some tenths of an eV.", "The lowest plasmon is taken as the first energy at which ε₁ rises through zero with an ε₂ under 2, or under 5 if that zero is sharp. The strongest peak of energy loss can lie far higher. Over 8 eV ε₁ often grazes zero, so the plasmon can be many eV wide, and another zero could have counted. Its energy hasn't been tested against measurement."], "structure": {"cell": {"a": 4.712, "c": 9.734}, "sites": [["Ba", "1a", 0, 0, 0], ["Ag", "1b", 0, 0, 0.5], ["Ag", "1d", 0.5, 0.5, 0.5], ["Ag", "4i", 0, 0.5, 0.3403], ["Bi", "2h", 0.5, 0.5, 0.1687]], "relaxed_in": "r²SCAN+rVV10", "starting_structure": "a calculated one from the Alexandria database"}, "values": {"unscreened_plasma_energy_of_free_electrons_eV": 4.54, "least_unscreened_plasma_energy_over_polarisations_eV": 4.41, "polarisation_of_plasmon_and_onset": "none, as they are those of the mean ε", "lowest_plasmon_eV": 9.32, "interband_onset_eV": null, "reflectance_percent": {"450 nm": 52, "550 nm": 46, "633 nm": 45, "650 nm": 45}, "permittivity_at_633_nm": {"ε1": -1.9, "ε2": 9.8}, "dip_in_reflectance": {"wavelength_nm": 670, "reflectance_percent": 45}, "interband_ε2": {"0.5 eV": 26, "0.75 eV": 28, "1 eV": 27, "1.25 eV": 22, "1.5 eV": 17, "2 eV": 9.3, "3 eV": 14, "5 eV": 5.0}, "plasmonic_quality_−ε1/ε2_at_633_nm": 0.19, "colour_CIELAB": {"L*": 74, "a*": 3, "b*": -5, "C*": 6}, "sunlight_absorbed_by_an_opaque_piece_percent": 44, "daylight_through_a_10_nm_film_percent": 35, "width_of_hyperbolic_range_eV": 0.0, "absorption_of_a_small_sphere_in_water_um2_per_um3": {"400 to 700 nm": 15, "700 to 1350 nm": 9.2}, "mean_interband_ε2_from_800_to_2500_nm": 24}, "ground_state": {"method": "r²SCAN+rVV10", "program": "dft", "energy_above_hull_meV_per_atom": 66, "magnetic_order": "none"}, "notes_on_the_results": {"notes": ["A reflectance is a flat surface's at normal incidence, and the colour is that of its mirror reflection in daylight. They and ε are means over polarisations. The film is free-standing, and the sunlight is AM1.5G. The sphere is far smaller than the wavelength, and a value for a range is a mean over photon energy. The dip is the lowest clear local minimum from 390 to 750 nm, and its place is only rough.", "The crystal is so anisotropic that the film is calculated from the whole tensor of ε, and not from its mean. The film's value is the daylight that passes through flat grains which are much wider than the wavelength, averaged over all their orientations, for unpolarised light that falls face on. A single crystal 10 nm thick would pass 33 to 40%, depending on its orientation. A film whose grains are far smaller than its thickness would pass 36%, by Bruggeman's effective medium. We haven't tested either model of the grains against a measured film, and grains of a size between them can give a value outside both.", "The free electrons' plasma energy is 4.54 eV (4.4 across c and 4.8 along c). The mean ε₁ first rises through zero at 2.08 eV, but with an ε₂ of 9.3 that is too damped to count as a plasmon. The lowest zero that is sharp, or has little loss, is the plasmon at 9.32 eV.", "Up to 8 eV, the mean ε₂ of the transitions between bands has a local peak of 17 at 2.8 eV. It is already over 1 at 0.3 eV, the lowest energy that is looked at, so no onset is given. A clear window, in which it stays under 1 just above the plasmon, is looked for only where the plasmon lies under 5 eV.", "At 633 nm, by axis, ε is 5.6 + 7.4i across c and −17 + 15i along c. Depending on the polarisation, it reflects 31% across c and 75% along c, a contrast of 45 points by the unrounded values.", "Between 0.5 and 5 eV, a small sphere of it in water absorbs with its most prominent peak at 1.68 eV, where its cross-section for each volume is 14 μm² per μm³ and ε is 0.64 + 7.6i for the polarisation that absorbs most. By 5 eV that cross-section has risen further, to 95. The sphere's plasmon needs ε₁ near −3.5 and a small ε₂.", "From 1.64 eV to 2.97 eV, ε₁ is negative for one polarisation and positive for another. But to count as hyperbolic it has to be larger in size than ε₂ in both, and no such range is 0.05 eV wide. Within that stretch it comes nearest at 2.34 eV, where ε is 8.8 + 10i across c and −7.3 + 8.6i along c."]}, "run_times": {"this_property": ["r²SCAN+rVV10 single point with independent-particle optics (9 atoms, 294 k-points, 147-point k-mesh for the optics, 146 bands, k·p interpolation between the k-points): 1.7 min on 4 vCPUs (AMD EPYC)."]}}